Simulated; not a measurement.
{"property": "XPS core-level shifts at a defect", "host": "silicon", "formula": "Si", "space_group": "Fd-3m", "defect": "Bi on a site of Si next to Te on a site of Si", "symbol": "Bi_Si–Te_Si(+1)", "charge": 1, "series": ["Core-level shifts of Te in silicon", "Core-level shifts of Bi in silicon", "Core-level shifts of the host's atoms around a guest on a site of Si next to Te on a site of Si in silicon"], "method": "Every value is calculated by DFT, and not measured, in the plane-wave PAW program VASP 6.6.1. The cell has 216 sites, on a lattice from r²SCAN in our DFT code, with one mean-value k-point, a cutoff of 320 eV and the PAW files Bi_d, Si_GW and Te_GW. The start is the lowest state of this charge in an earlier search of many sites, shapes and spins, in r²SCAN and HSE06. Its relaxation is in the meta-GGA r²SCAN, as a closed shell. That state's bonds, charges and core levels are used to choose at most three atoms, within 5.5 Å of the defect. On that structure, r²SCAN, the screened hybrid HSE06 and the GGA PBEsol give each one's binding energy as the difference of two total energies (ΔSCF), without and with a whole core hole. Its electron leaves the cell, the valence electrons relax, and the atoms and the other core electrons are held. The hole has no spin, and there is no spin–orbit coupling. Such an energy holds a constant of the PAW file, so only its shift is given, from a reference in the same supercell. Our own code aligns each cell with the perfect one by its far atoms' core levels, and takes out the potential of a charged defect's images, as Kumagai and Oba's point charges (Phys. Rev. B 89, 195205) in the crystal's calculated static permittivity. The warm-ups start from neutral atoms' density, which in a charged cell draws a harmless warning from VASP's mixer (BRMIX).", "definitions": "A positive shift is to a higher binding energy. It's that between two peaks of one sample, with one Fermi level, in the limit of few defects. A defect that moves the Fermi level also moves all the peaks together, which isn't counted. A charged defect's own potential is counted, with no screening by free carriers or by a nearby defect of the other sign. The initial-state part is from the Kohn–Sham core level in the ground state, and the screening part is the rest, which is negative where the electrons screen the hole better than at the reference. The final state is the one that an SCF with a closed shell reached, and there are no satellites, widths or intensities. Few atoms lie beside a dilute defect, so a shift doesn't show that its peak could be seen. A small v is a vacancy.", "lab_check": "This method missed its lab check, whose mark was a mean miss of 25%. On 36 shifts of a host's atom with one or two known bonds changed, r²SCAN's mean miss was 0.63 eV, or 56% of the measured shifts' mean size (59% in HSE06 and 52% in PBEsol). Of the 34 that were measured at 0.3 eV or more, it gave 33 the right sign and 1 almost no shift, but it gave the smaller shift of Si–H in silicon the wrong sign. All are lines of O, C, Si, Ge or As, so no metal's line was checked, and none was measured at a lone defect in a bulk crystal. They are of the same bond at a surface, at an interface or in a film, where its strain, screening and charge differ. Our shift was too large in 13 of the 14 where our defect was charged (mostly O–H), and too small in 15 of the 22 where it was neutral. On 6 shifts between two forms of a guest, mostly in heavily doped or implanted samples, r²SCAN's mean miss was 2.55 eV (89%), with every sign right. Most of that miss is from two shifts in SiO₂ between forms of opposite charge, which it made about 2.5 times too large.", "known_error": "In our tests in r²SCAN, a cell about twice as large moved 35 shifts at 16 charged defects by a mean 0.02 eV (1.5% of their mean size) and at most 0.08, and 12 shifts at 6 neutral ones by a mean 0.04 eV (6%) and at most 0.15, at a deep defect in silicon. A cutoff of 600 eV with harder PAW files for the light elements moved 20 shifts by a mean 0.01 eV (0.7%). Like atoms' core levels in the perfect cells differ by up to 0.04 eV, and mostly by under 0.01, so a shift of under 0.1 eV means little. Searching 61 defects again, with three times the random moves, found a lower state at 7 of their 183 stable charges (4%).", "notes": ["With one k-point, atoms that should be alike beside a deep defect in silicon can differ in their places and shifts, and the most shifted of them is the one given. ", "Bi's PAW file holds its 5s and 5p shells frozen. It wasn't tested, but in our tests on gas molecules such files made W's and Pt's 4f shifts 31 and 4% larger than all-electron ΔSCF's in PySCF.", "In our tests on a few gas molecules, the frozen core of this PAW file for Si made Si 2p shifts about 10% larger than all-electron ΔSCF's in PySCF with bonds to F or Cl, and about 20% with bonds to O."], "lines": [{"line": "Te 3d", "atom": "Te1", "which": "the defect's own Te", "neighbours_in_r²SCAN": "6 Si at 2.55 to 3.18 Å and 1 Bi at 3.23 Å", "against": "the line of Te_Si(+2) in the same crystal", "shift_eV": {"r²SCAN": -1.29, "HSE06": -1.32, "PBEsol": -1.14}, "agreement_between_methods": "The three methods agree on the sign. They span 0.18 eV, or 14% of their mean size.", "parts_in_r²SCAN_eV": {"initial_state": -1.22, "screening": -0.07}, "alignment_and_images_included_in_r²SCAN_eV": -0.17, "reference_sites_in_r²SCAN": [{"neighbours": "4 Si at 2.62 Å"}]}, {"line": "Bi 4f", "atom": "Bi2", "which": "the defect's own Bi", "neighbours_in_r²SCAN": "3 Si at 2.63 Å and 1 Te at 3.23 Å", "against": "the line of Bi_Si(+1) in the same crystal", "shift_eV": {"r²SCAN": -0.74, "HSE06": -0.75, "PBEsol": -0.65}, "agreement_between_methods": "The three methods agree on the sign. They span 0.10 eV, or 14% of their mean size.", "parts_in_r²SCAN_eV": {"initial_state": -0.71, "screening": -0.03}, "alignment_and_images_included_in_r²SCAN_eV": 0.03, "reference_sites_in_r²SCAN": [{"neighbours": "4 Si at 2.62 Å"}]}, {"line": "Si 2p", "atom": "Si5", "which": "the Si whose bonds the defect changes most, or one of several such, which is on or near a site of its own, 2.6 Å from the nearest part of the defect", "neighbours_in_r²SCAN": "3 Si at 2.34 to 2.36 Å and 1 Te at 2.56 Å", "against": "the line of Si in the perfect crystal", "shift_eV": {"r²SCAN": 0.71, "HSE06": 0.76, "PBEsol": 0.66}, "agreement_between_methods": "The three methods agree on the sign. They span 0.10 eV, or 14% of their mean size.", "parts_in_r²SCAN_eV": {"initial_state": 0.86, "screening": -0.15}, "alignment_and_images_included_in_r²SCAN_eV": 0.29, "reference_sites_in_r²SCAN": [{"neighbours": "4 Si at 2.36 Å"}]}], "structure_in_r²SCAN": {"shape": "One Te lies between the sites, with 6 Si at 2.55 to 3.18 Å and 1 Bi at 3.23 Å. One Bi lies on a 4-fold site of Si, with 3 Si at 2.63 Å and 1 Te at 3.23 Å. A 4-fold site of Si is empty, 1.08 Å from the Te and 2.15 Å from the Bi. Those two atoms are 3.23 Å apart.", "largest_force_eV_per_Å": 0.02, "triplet_above_the_closed_shell_at_this_structure_and_k_point_eV": 0.88, "nearest_and_most_shifted_atoms": {"columns": "atom, x, y and z (Å from the defect's middle), and initial-state shift (eV; Bi 4f, Si 2p and Te 3d) from its own site in the perfect crystal, or for one of the defect's own atoms from its reference", "rows": ["Te1 0.825 -0.833 -0.825 -1.22", "Bi2 -1.031 1.042 1.031 -0.71", "Si3 1.768 -1.773 1.352 +0.85", "Si4 -1.352 -1.773 -1.768 +0.85", "Si5 1.769 1.347 -1.769 +0.86", "Si6 -2.649 2.647 -0.276 +0.26", "Si7 0.277 2.647 2.649 +0.26", "Si8 -2.642 -0.278 2.642 +0.28", "Si9 3.026 -3.027 -0.198 +0.33", "Si10 0.199 -3.027 -3.026 +0.33", "Si11 3.029 -0.198 -3.028 +0.34", "Si12 1.571 -4.307 -1.570 +0.31", "Si13 4.308 -1.571 -1.571 +0.31", "Si14 1.571 -1.571 -4.308 +0.31", "Si15 -1.177 3.922 -1.576 +0.26", "Si16 1.577 3.922 1.177 +0.26", "Si17 0.163 2.561 -2.956 +0.41", "Si18 2.957 2.561 -0.163 +0.41", "Si19 -2.565 -0.166 -2.956 +0.40", "Si20 0.162 -2.963 2.565 +0.40", "Si21 -2.564 -2.963 -0.162 +0.40"]}, "references": {"Bi_Si(+1)": "One Bi lies on a 4-fold site of Si, with 4 Si at 2.62 Å.", "Te_Si(+2)": "One Te lies on a 4-fold site of Si, with 4 Si at 2.62 Å."}, "primitive_cell_Å": ["0.0000 2.7221 -2.7221", "-2.7221 -2.7221 0.0000", "0.0000 2.7221 2.7221"], "supercell_matrix": [[-3, -6, -3], [-3, 0, 3], [-3, 0, -3]], "nearest_image_Å": 16.3}, "run_times": ["r²SCAN relaxation in VASP, with core levels and a triplet's single point, 3 runs (216 atoms): 765 to 792 s each on 16 vCPUs (AMD EPYC).", "r²SCAN relaxation of the perfect cell in VASP, with core levels and Bader charges (216 atoms): 466 s on 16 vCPUs (AMD EPYC).", "r²SCAN single point in VASP, and its Bader charges in critic2 (216 atoms): 447 s on 16 vCPUs (Intel Xeon).", "r²SCAN single points without a core hole and with each, in VASP, from a semilocal warm-up, 4 runs (216 atoms): 456 to 1,595 s each on 16 vCPUs (AMD EPYC, Intel Xeon).", "HSE06 single point without a core hole, in VASP, from a semilocal warm-up, 4 runs (216 atoms): 758 to 1,251 s each on 16 vCPUs (AMD EPYC, Intel Xeon).", "HSE06 single point with a core hole, in VASP, from a semilocal warm-up, 6 runs (216 atoms): 870 to 1,558 s each on 16 vCPUs (AMD EPYC, Intel Xeon).", "PBEsol single points without a core hole and with each, in VASP, from a semilocal warm-up, 4 runs (216 atoms): 253 to 409 s each on 16 vCPUs (AMD EPYC, Intel Xeon).", "PBEsol single point without a core hole, in VASP, from a semilocal warm-up (216 atoms): 156 s on 16 vCPUs (AMD EPYC)."]}